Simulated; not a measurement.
{"formula": "Cs2As2OF10", "space_group": "P2_1/m", "property": "band gap", "method": {"name": "HSE06, without phonons or spin–orbit coupling, but for the values that name the coupling", "program": "dft"}, "notes": ["HSE06's band edges were sought on its k-mesh, at points where the ground state's bands lie at or near their edges, and where its own levels pointed to a narrower gap. So a place that symmetry doesn't fix is usually taken from those bands, and is only rough.", "Coordinates of k are in the reciprocal axes of the conventional cell."], "structure": {"cell": {"a": 5.596, "b": 10.686, "c": 9.134, "beta": 104.79}, "sites": [["Cs", "4f", 0.1812, 0.0138, 0.2536], ["As", "2e", 0.2747, 0.25, 0.6147], ["As", "2e", 0.4885, 0.25, 0.981], ["O", "2e", 0.5037, 0.25, 0.7888], ["F", "2e", 0.0215, 0.25, 0.6923], ["F", "2e", 0.0658, 0.25, 0.4344], ["F", "2e", 0.4872, 0.25, 0.173], ["F", "2e", 0.5115, 0.25, 0.5226], ["F", "4f", 0.2664, 0.0846, 0.6079], ["F", "4f", 0.2623, 0.133, 0.9528], ["F", "4f", 0.2809, 0.6352, 0.9778]], "relaxed_in": "r²SCAN", "starting_structure": "a calculated one from the Materials Project"}, "values": {"band_gap_eV": 6.77, "gap_type": "indirect, but nearly direct", "valence_top_at": "near k = (0.34, 0, 0.35)", "conduction_bottom_at": "Γ", "least_direct_gap_eV": 6.79, "least_direct_gap_at": "Γ", "band_gap_with_spin_orbit_eV": 6.77}, "ground_state": {"method": "r²SCAN", "program": "dft", "energy_above_hull_meV_per_atom": 3, "band_gap_eV": 5.37, "magnetic_order": "none"}, "notes_on_the_results": {"notes": ["Spin–orbit coupling doesn't change the gap in r²SCAN on this structure, and so is taken not to change HSE06's."], "on_the_method": {"known_error": "In our tests on 19 crystals other than halides to which it gave over 6 eV, HSE06 missed the measured gap, mostly an edge of absorption, by 0.65 eV on average, and was usually too narrow."}}, "run_times": {"this_property": ["HSE06 single point with band energies (30 atoms, 12 k-points, bands at 7 k-points): 42 s on 16 vCPUs (AMD EPYC).", "r²SCAN+SOC single point with band energies (30 atoms, 24 k-points, with a search for the band edges over many further k-points): 37 s on 16 vCPUs (AMD EPYC).", "Together these used 21 vCPU-minutes.", "Of these, the runs added for a study of the band edges with spin–orbit coupling (methods run: r²SCAN+SOC) used 9.9 vCPU-minutes.", "A calculation may also rest on runs that weren't added for it."]}}